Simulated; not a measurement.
{"formula": "CoGaTeO6", "space_group": "C2/c", "property": "magnetic ordering temperature, exchange couplings and magnons", "method": {"name": "r²SCAN+U (U = 2.3 eV on Co) fit to collinear orders' energies, with a classical Monte Carlo", "program": "The DFT code and UppASD 6.0.2", "known_error": "On oxides and fluorides with a U it was mostly too low, and came within a quarter of the measured ordering temperature for 7 of 9 in our first test but only 1 of 11 in a second, where it gave 0.1 to 2 times the measured one, and it was far too high for a ferromagnetic iodide."}, "notes": ["These values belong to the calculated collinear order, which may well not be the real one, and another order would have others.", "The couplings are from the energies of collinear orders, with the relaxed crystal held. 16 runs were made, in cells of up to 36 atoms. The k-meshes have 24 to 48 points.", "The magnons are from linear spin-wave theory without anisotropy.", "The Curie–Weiss temperature is much rougher than an ordering temperature, and can have the wrong sign where couplings compete.", "A coupling's neighbours are the number of such pairs that an atom of its first site has, on average.", "With the same couplings, quantum spins S would have mean-field and Curie–Weiss temperatures (S + 1)/S times as large as these classical ones.", "With a U the couplings and magnons may still be too strong. Classical spins order too low, which can hide that in the temperature.", "The values leave out spin–orbit coupling.", "The remaining notes are on the crystal's structure and ground state.", "The crystal's structure is within 0.1 Å of space group P-31c.", "In our tests on oxides, the gap in r²SCAN with a U missed measured ones by 0.5 eV on average, and was about as often too wide as too narrow.", "r²SCAN+U can choose the wrong magnetic order, or give one to a crystal that really has none.", "With a U, an order of the d orbitals can distort a crystal far more than it really does."], "caution": "The crystal's structure or ground state is in some doubt; see the notes after the results.", "values": {"neel_temperature_K": 83, "mean_field_temperature_K": 108, "curie_weiss_temperature_K": -80, "model_keeps_the_order": true, "magnon_bandwidth_meV": 15, "fastest_magnon_speed_km_per_s": 10, "slowest_magnon_speed_km_per_s": 2.8, "mean_spins_with_what_they_induce_μB": {"Co": 4.0}, "chief_couplings": [{"pair": "Co–Co", "distance_Å": 4.35, "neighbours": 2, "spins": "opposed", "J_meV": -0.17}, {"pair": "Co–Co", "distance_Å": 4.97, "neighbours": 2, "spins": "parallel", "J_meV": 0.97}, {"pair": "Co–Co", "distance_Å": 5.01, "neighbours": 2, "spins": "parallel", "J_meV": 0.64}, {"pair": "Co–Co", "distance_Å": 5.01, "neighbours": 2, "spins": "parallel", "J_meV": 0.19}, {"pair": "Co–Co", "distance_Å": 6.59, "neighbours": 2, "spins": "opposed", "J_meV": -3.8}, {"pair": "Co–Co", "distance_Å": 6.63, "neighbours": 4, "spins": "opposed", "J_meV": -4.07}]}, "structure": {"cell": {"a": 4.971, "b": 8.689, "c": 8.707, "beta": 90.25}, "sites": [["Co", "4a", 0, 0, 0], ["Ga", "4e", 0, 0.3334, 0.25], ["Te", "4e", 0, 0.6663, 0.25], ["O", "8f", 0.1596, 0.4971, 0.8708], ["O", "8f", 0.1657, 0.1729, 0.8703], ["O", "8f", 0.1767, 0.1696, 0.3702]], "relaxed_in": "r²SCAN+U (U = 2.3 eV on Co)", "starting_structure": "a calculated one from the Alexandria database"}, "ground_state": {"method": "r²SCAN+U", "program": "dft", "energy_above_hull_meV_per_atom": 108, "magnetic_order": "antiferromagnetic", "kind_of_order_is_decided_in_this_method": false}, "notes_on_the_results": {"notes": ["They are fitted to E = −Σ J e·e over pairs of unit vectors, so a positive J favours parallel spins. There are 7 couplings, out to 8.7 Å, which take in those of longer bonds. Of the couplings, 1 is too small to tell from none, and taken as none. The fit has no separate term for 5 bonds within that reach, the shortest at 6.62 Å, so their couplings are either missing or taken in by others. The fit misses the energies by 0.10 meV per spin, where those energies span 24 meV per spin.", "All of one atom's couplings add up to: Co +27.8 meV. In such a sum each counts as positive where it favours this order. In the model, parallel spins lie 24 meV per spin above this order, with the structure held.", "In the model this order is stable against every small turn, so no spiral, canting or other order lies lower.", "The remaining notes are on the crystal's structure and ground state.", "The crystal's relaxation began in space group P-31c with 18 atoms in the primitive cell, and didn't keep that symmetry.", "Another structure of this formula, one built by analogy with a form of GaCrTeO₆, in space group P4_2nm, lies 107 meV per atom below the crystal."]}, "run_times": {"this_property": ["r²SCAN+U single point, 15 runs (spin-polarised): from 9 s (18 atoms, 48 k-points) to 29 s (36 atoms, 36 k-points) on 16 vCPUs, summing to 4.6 min.", "r²SCAN+U single point (18 atoms, 48 k-points, spin-polarised): 25 s on 4 vCPUs (AMD EPYC).", "UppASD, classical Heisenberg Monte Carlo temperature scan with the model's ground state and spin waves (2 spins and 14 couplings per cell, supercells of some thousands of spins): 14 s on 16 vCPUs (Intel Xeon).", "Together these used 79 vCPU-minutes."]}}